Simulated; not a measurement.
{"formula": "Ta4AlC3", "space_group": "P6_3/mmc", "property": "plasma frequency and Fermi velocity", "method": {"name": "r²SCAN", "program": "The DFT code and BoltzTraP2 26.3.1", "known_error": "In our tests on 28 metals, its plasma frequencies missed the measured ones by 13% in the median and were mostly too high, most of all in the magnets Fe and FeSn, at 1.7 and 2.6 times the measured."}, "notes": ["BoltzTraP2 interpolated the bands from 676 irreducible k-points. The sums over the Fermi surface are at 300 K, without spin–orbit coupling. The plasma frequency is Drude's, unscreened. All electrons are taken to have one mean free path λ, which isn't calculated. Correlations that make electrons heavier are left out.", "The remaining notes are on the crystal's structure and ground state.", "A crystal with this formula and space group has been made, but this one began from another, predicted structure, and needn't have the same arrangement of atoms."], "values": {"plasma_frequency_eV": 3.55, "rms_fermi_velocity_1e5_m_per_s": 5.0, "resistivity_times_mean_free_path_1e-16_ohm_m2": 20.5, "lowest_plasma_frequency_eV": 2.22, "highest_plasma_frequency_eV": 4.05, "resistivity_times_mean_free_path_along_best_axis_1e-16_ohm_m2": 15.9, "resistivity_times_mean_free_path_along_worst_axis_1e-16_ohm_m2": 48.8}, "structure": {"cell": {"a": 3.089, "c": 24.616}, "sites": [["Ta", "4f", "1/3", "2/3", 0.0547], ["Ta", "4f", "1/3", "2/3", 0.6593], ["Al", "2c", "1/3", "2/3", 0.25], ["C", "2a", 0, 0, 0], ["C", "4e", 0, 0, 0.1104]], "relaxed_in": "r²SCAN", "starting_structure": "a calculated one from the Open Quantum Materials Database"}, "ground_state": {"method": "r²SCAN", "program": "dft", "energy_above_hull_meV_per_atom": 76, "magnetic_order": "none"}, "notes_on_the_results": {"notes": ["The plasma frequency is 4.05 eV in the ab plane and 2.22 along c, with a root mean square of 3.55.", "The resistivity times λ is 15.9 × 10⁻¹⁶ Ω m² in the ab plane and 48.8 along c, with a harmonic mean of 20.5.", "The remaining notes are on the crystal's structure and ground state.", "Another structure of this formula, a measured one (COD 4307746) in space group P6_3/mmc too but with its atoms arranged differently, lies 73 meV per atom below the crystal."]}, "run_times": {"this_property": ["r²SCAN single point with band energies, 7 runs (16 atoms, 338 k-points): from 7 s (bands at 54 k-points) to 51 s (bands at 676 k-points) on 16 vCPUs, summing to 2.1 min.", "BoltzTraP2, band interpolation and Boltzmann transport, 4 runs (16 atoms, 8 bands): from 4 s (54 irreducible k-points) to 7 s (676 irreducible k-points) on 4 vCPUs (AMD EPYC), summing to 21 s.", "Together these used 35 vCPU-minutes."]}}